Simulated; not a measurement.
{"formula": "Ca2ZnF6", "space_group": "P2_1/c", "property": "large polarons", "method": {"name": "r²SCAN, by Fröhlich's model and Feynman's solution of it, from the band masses, the Born charges and the vibrations at Γ", "program": "dft", "known_error": "In our tests on six simple semiconductors and halides, the electrons' coupling lay within 20% of the value that follows from measurements in five (listed by Devreese, arXiv:cond-mat/0004497) and was half of it in CuCl (whose measured phonon we took from memory), and holes, edges of d or f bands and compounds of Pb, Bi or Po weren't tested."}, "notes": ["Masses are in electron masses, at the polar phonons' energy from each band edge, and α is the Fröhlich coupling. The model leaves out short-range forces, which can trap a carrier whatever its α.", "Here k is in the reciprocal vectors of the cell that is given.", "The remaining notes are on the crystal's structure and ground state.", "The gap of a halide in r²SCAN is typically 25 to 35% too narrow, by our tests."], "structure": {"cell": {"a": 5.456, "b": 5.793, "c": 8.961, "beta": 119.14}, "sites": [["Ca", "4e", 0.3095, 0.0907, 0.767], ["Zn", "2a", 0, 0, 0], ["F", "4e", 0.0593, 0.083, 0.2282], ["F", "4e", 0.2621, 0.7176, 0.0989], ["F", "4e", 0.355, 0.1728, 0.0538]], "relaxed_in": "r²SCAN", "starting_structure": "a calculated one from the Alexandria database"}, "values": {"electron_frohlich_coupling": 4.03, "electron_polaron_binding_meV": 222, "electron_polaron_mass_m_e": 1.5, "hole_frohlich_coupling": 26.5, "hole_polaron_binding_meV": null, "hole_polaron_mass_m_e": null, "mean_longitudinal_polar_phonon_meV": 52}, "ground_state": {"method": "r²SCAN", "program": "dft", "energy_above_hull_meV_per_atom": 76, "magnetic_order": "none"}, "notes_on_the_results": {"notes": ["ε∞ is 2.16 and ε₀ is 7.08, and 1/ε∞ − 1/ε₀, as a mean over directions, is 0.321. The longitudinal polar modes that screen most lie between 32 and 62 meV.", "Electrons, at Γ: the conductivity mass is 0.58, and α uses ⟨√m⟩² = 0.58. Summed over the polar modes, α is 4.03, and with a mean phonon of 52 meV the length √(ħ/2mω) is 11.2 Å. The polaron is bound by 222 meV, and its mass is 1.5.", "Holes, at the zone-boundary point k = (0.5, 0.5, −0.5): the conductivity mass is 22, and α uses ⟨√m⟩² = 26, over 2 bands. Summed over the polar modes, α is 26.54, and with a mean phonon of 52 meV the length √(ħ/2mω) is 1.7 Å. The polaron is bound by 4040 meV, and its mass is 360000. With the band's anisotropy, the coupling is taken to add to the polaron's mass as α = 30.55 would in a round band. The bands' mixing, which is left out, would make the polaron heavier. By direction and band, the masses run from about 14 to 160 or more, so one mass stands for them only roughly. The polaron's binding and mass count as no value, since so strongly coupled a carrier may well trap itself and hop, which a large polaron's model doesn't describe."]}, "run_times": {"this_property": ["r²SCAN DFPT Γ-point phonons, permittivity and Born charges with their ground state (18 atoms, 36 k-points, further k-points of its own for the field's response): 59 s on 16 vCPUs (Intel Xeon).", "r²SCAN single point with band energies, 2 runs (18 atoms, 36 k-points, bands at 105 k-points): 13 to 15 s each on 16 vCPUs (Intel Xeon).", "Together these used 23 vCPU-minutes."]}}